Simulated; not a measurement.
{"formula": "CaNb2O6", "space_group": "Pbcn", "property": "the paramagnet's gap, local moments and mass enhancement, from its d electrons' repulsion", "method": {"name": "DFT+DMFT, starting from the crystal as relaxed in r²SCAN", "program": "w2dynamics 1.1.5; Quantum ESPRESSO 7.5; TRIQS 4.0.2", "settings": {"double_counting": "following", "kelvin": 600, "anion_u": true}, "run_in": "r²SCAN+DMFT at 600 K", "by_quantity": ["band gap: r²SCAN+DMFT at 600 K, paramagnetic"], "in_general": "Dynamical mean-field theory solves open d shells' density–density repulsion by quantum Monte Carlo, without magnetic order, spin–orbit coupling or correlations between atoms. It starts from DFT, with a fixed U lowering anions' p levels. U is from linear response (±0.5 eV), and J 70% of the atom's. Gaps are mostly within 1 eV of measurement (Fe₂O₃'s is nearly doubled), γ within about threefold. Some Mott insulators stay metallic. Its bands are r²SCAN's, or PBEsol's if that loop fails, lets a d count run away or loses a high spin. In our tests its gaps on r²SCAN's and PBEsol's bands differed by up to about 0.8 eV, either way. On r²SCAN's its γ was lower in 9 of 10 metals, typically by 15%, and so further below measurement in 8. On r²SCAN's bands over a third of the high-spin oxides of Mn, Fe and Co didn't settle, and so got no values. On PBEsol's, the fluoride MnF₂'s gap is 2 to 4 eV too narrow. Quantum ESPRESSO gives the bands and U. TRIQS gives the orbitals and lattice sums, and w2dynamics the Monte Carlo, which TRIQS repeats. Our own scripts run the loop, fit the self-energy, and derive gaps, masses and γ.", "caveats": ["A broad band may give none, though it holds many states. The gap is found from a self-energy that is continued from imaginary frequencies, so gaps that differ by under about 0.4 eV may differ only by noise.", "Hund's coupling, the double counting and the use of a U on anions were chosen here to suit measured gaps, masses and heat capacities, perhaps including this crystal's."]}, "notes": ["DFT+DMFT of the paramagnet at 600 K, by w2dynamics and TRIQS on Quantum ESPRESSO's r²SCAN bands without spin (with a GGA's pseudopotentials). The p levels are lowered by a fixed U, from linear response in other compounds: 8 eV on O. The d shells have U from linear response in PBEsol and J at 70% of the free atom's: 3.1 and 0.48 eV for Nb."], "values": {"paramagnet's_state_by_DMFT_(insulator_semimetal_bad_metal_damped_metal_or_Fermi_liquid)": "insulator", "paramagnet's_gap_by_DMFT_in_eV": 5.4, "magnetic_ions'_share_of_the_states_at_the_poorer_edge_of_the_gap_by_DMFT_taken_as_0_if_there_is_no_gap_or_a_wide_band_sets_it_in_%": 0, "mass_enhancement_by_DMFT": null, "electronic_heat_capacity_coefficient_γ_by_DMFT_per_formula_unit_in_mJ/(mol_K²)": null, "paramagnet's_largest_lasting_local_moment_along_one_axis_by_DMFT_in_μB": 0, "largest_instantaneous_local_moment_along_one_axis_by_DMFT_in_μB": 1.35}, "structure": {"cell": {"a": 15.001, "b": 5.784, "c": 5.218}, "sites": [["Ca", "4c", 0, 0.2221, 0.25], ["Nb", "8d", 0.1651, 0.3138, 0.7009], ["O", "8d", 0.0884, 0.0986, 0.5954], ["O", "8d", 0.0997, 0.4304, 0.9916], ["O", "8d", 0.243, 0.3599, 0.3766]], "relaxed_in": "r²SCAN", "starting_structure": "a measured one from the Crystallography Open Database"}, "notes_on_the_results": {"notes": ["The paramagnet is an insulator, with a gap of 5.4 eV, where the bands have a gap of 5.1 eV. In their nearest 0.5 eV, the main bodies of states are 3% Nb d on the filled side and 85% Nb d on the empty one.", "Nb's d shell holds 2.19 electrons with its share of the bonds (2.34 in the bands), and that number fluctuates by ±1.12. Electrons in each orbital, lowest level first: 0.37; 0.44; 0.47; 0.44; 0.47.", "Nb's moment is 1.35 μB at any instant, as a root mean square along one axis, and 0.00 μB of that lasts rather than being screened. Its d states peak at about −6.6, +3.0, +3.7 and +6.4 eV from the middle of the gap. Peaks that lie over 1 eV away are rough, and may merge. A broad band may give none, though it holds many states. The gap is found from a self-energy that is continued from imaginary frequencies, so gaps that differ by under about 0.4 eV may differ only by noise."]}, "run_times": {"this_calculation": ["Quantum ESPRESSO, DFPT@PBEsol linear-response Hubbard U with its ground state (36 atoms, 1 perturbed atom, coarse k- and q-meshes): 19 min on 16 vCPUs (AMD EPYC)."]}}